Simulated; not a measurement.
{"formula": "AlAsO4", "space_group": "P3_121", "property": "Seebeck coefficient against doping and temperature", "of": {"carriers": "holes"}, "method": {"name": "Boltzmann equation at a constant relaxation time, on r²SCAN's bands with spin–orbit coupling", "program": "The DFT code and BoltzTraP2 26.3.1", "known_error": "In our only tests with gaps over 1 eV in r²SCAN, on three oxides and TiCoSb, whose gaps reach 2.2 eV, it fell short of all 14 measured coefficients, typically by a third. Our checks add no k-points between the lines that a note describes, so a value can occasionally be off by several times what they show, above all where many bands cross near an edge, as in a supercell."}, "notes": ["Each mass is that of one parabolic band with as many holes and the same conductivity or Seebeck coefficient.", "The values without an axis are for grains of all orientations side by side.", "While one sign of carrier conducts, the coefficient depends on how the relaxation time changes with energy, and not on its length. The second set of values has scattering in proportion to the density of states, which in doped crystals missed measurements by more, nearly always falling short, and sometimes had the wrong sign.", "Doping only moves the Fermi level in the static crystal's bands, which is crude at 10²¹ per cm³. Phonon drag and polarons are left out, and whether the crystal can be so doped or so heated isn't calculated.", "The remaining notes are on the crystal's structure and ground state.", "The gap in r²SCAN is typically 20 to 30% too narrow, by our tests."], "caution": "Some of these results are doubtful; see the notes after them.", "structure": {"cell": {"a": 5.039, "c": 11.272}, "sites": [["Al", "3a", 0.458, 0, "1/3"], ["As", "3b", 0.456, 0, "5/6"], ["O", "6c", 0.1094, 0.7024, 0.2807], ["O", "6c", 0.1185, 0.7143, 0.7864]], "relaxed_in": "r²SCAN", "starting_structure": "a measured one from the Crystallography Open Database"}, "values": {"net_doping_per_cm3": [1e+18, 1e+19, 1e+20, 1e+21], "seebeck_coefficient_microvolt_per_K": {"300 K": [803, 604, 406, 208], "600 K": [865, 667, 468, 271], "900 K": [902, 703, 505, 307]}, "seebeck_coefficient_with_scattering_by_density_of_states_microvolt_per_K": {"300 K": [771, 572, 375, 186], "600 K": [869, 670, 472, 278], "900 K": [916, 718, 520, 323]}, "seebeck_coefficient_by_axis_microvolt_per_K": {"a": {"300 K": [833, 635, 436, 241], "600 K": [886, 687, 489, 290], "900 K": [906, 708, 509, 310]}, "c": {"300 K": [787, 589, 390, 190], "600 K": [850, 652, 453, 256], "900 K": [898, 700, 502, 305]}}, "conductivity_over_relaxation_time_1e18_per_ohm_m_s": {"300 K": [0.003, 0.03, 0.3, 2.8], "600 K": [0.002, 0.02, 0.2, 1.9], "900 K": [0.0017, 0.017, 0.17, 1.6]}, "conductivity_over_relaxation_time_by_axis_1e18_per_ohm_m_s": {"a": {"300 K": [0.0015, 0.015, 0.15, 1.5], "600 K": [0.0013, 0.013, 0.13, 1.3], "900 K": [0.0011, 0.011, 0.11, 1.1]}, "c": {"300 K": [0.006, 0.06, 0.59, 5.4], "600 K": [0.0034, 0.034, 0.34, 3.2], "900 K": [0.0027, 0.027, 0.27, 2.6]}}, "fermi_level_below_the_valence_band_top_eV": {"300 K": [-0.19, -0.13, -0.07, -0.01], "600 K": [-0.43, -0.31, -0.19, -0.07], "900 K": [-0.68, -0.5, -0.32, -0.14]}, "conductivity_mass_in_electron_masses": {"300 K": [9.3, 9.3, 9.4, 10], "600 K": [14, 14, 14, 15], "900 K": [17, 17, 17, 17]}, "seebeck_mass_in_electron_masses": {"300 K": [11, 11, 11, 10], "600 K": [8.9, 8.9, 8.9, 8.7], "900 K": [7.9, 7.9, 7.9, 7.7]}, "highest_power_factor_over_relaxation_time_1e10_W_per_m_K2_s": {"300 K": 12, "600 K": 14, "900 K": 15}, "doping_at_that_power_factor_per_cm3": {"300 K": 1e+21, "600 K": 1e+21, "900 K": 1e+21}, "seebeck_coefficient_at_that_power_factor_microvolt_per_K": {"300 K": 208, "600 K": 271, "900 K": 307}, "gap_of_these_bands_eV": 5.02}, "ground_state": {"method": "r²SCAN", "program": "dft", "energy_above_hull_meV_per_atom": 0, "magnetic_order": "none"}, "notes_on_the_results": {"notes": ["The holes are so heavy that they may hop rather than move in bands, which the calculation assumes.", "The bands have a gap of 5.02 eV, against a gap of 5.02 eV without spin–orbit coupling.", "Within 0.3 eV of their top, the valence bands have maxima at K (2 valleys), at Γ (one valley, 0.06 eV lower), at M (3 valleys, 0.07 eV lower), at A (one valley, with one spin, 0.09 eV lower) and further off at other points. Valleys with a barrier of under 15 meV between them count as one. Where the coupling parts the spins, a valley that is named for a point may lie beside it. Where two bands cross, the interpolation can make the crossing look like a valley.", "The sums count the calculated bands' states within 1.2 eV of the band edges, with BoltzTraP2's limit on the Fermi function's argument (fd._FD_XMAX) set to 60. For the second set, our script finds the mean squared velocity at each energy in bins of 0.005 meV, on up to eight randomly shifted k-meshes.", "BoltzTraP2 interpolated the bands from 186 k-points that symmetry leaves distinct, and misses further points near the edges by about 1 meV. The crystal's lattice planes lie up to 11.3 Å apart, so each k-point near a band edge was put on a line of 12 across the zone, at right angles to those planes. As a check, the sums were repeated with lines of half as many, and with a Fourier series that is smoother from one line to the next, each time with other random shifts. That changes the given tables of Seebeck coefficients and conductivities by 3% or less, with a coefficient's size taken as at least 86 μV/K and at most 500.", "The highest power factor is sought among the dopings of 10¹⁷ to 10²¹ per cm³ that give the coefficient the carriers' own sign, and leave the Fermi level within 0.5 eV of the gap. At 300, 600 and 900 K it is still rising at one of those limits."]}, "run_times": {"this_property": ["r²SCAN+SOC single point with band energies, 4 runs (18 atoms, 50 k-points): from 13 s (bands at 3 k-points) to 1.8 min (bands at 128 k-points) on 16 vCPUs, summing to 3.0 min.", "BoltzTraP2, band interpolation and Boltzmann transport, 3 runs (18 atoms, 34 bands): from 82 s (186 irreducible k-points) to 86 s (105 irreducible k-points) on 4 vCPUs (AMD EPYC), summing to 4.2 min.", "BoltzTraP2, band interpolation and search for valleys (18 atoms, 34 bands, 64 irreducible k-points): 2 s on 4 vCPUs (Intel Xeon).", "Together these used 64 vCPU-minutes."]}}